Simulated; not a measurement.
{"material": "amorphous SiO₂/largely crystalline HfO₂ with an oxide layer of 75% Pb and 25% V", "family": "dipole layers between amorphous silica and largely crystalline hafnia", "design": {"dopant": "Pb", "codopant": "V", "share": 25}, "added_cations_1e14_per_cm2": {"Pb": 5.44, "V": 1.81}, "method": "Learned potentials made this structure. NEP89 quenched the two films, and PET-MAD relaxed them, and then, with every mass set to 25 u, melted the middle of the stack at 5000 K, held it at 3200 K for 4.5 ps, cooled it to 1400 K in 9 ps and then to 100 K, and relaxed it. r²SCAN at 500 eV (PAW, Γ point, dipole correction) then relaxed it for up to 12 steps, towards 0.12 eV/Å. Atoms tagged 0 stayed where the potentials put them, and those tagged 2 moved as one body. The undoped stacks' and crystalline oxides' values were calculated beforehand in the DFT code, with the same PAW files. A threshold shift is the vacuum step of a blank, which is the same stack with a layer of HfO₂, less this stack's.", "check_against_measurements": "This method missed its check: for six elements, differences between mean shifts were 0.32 V off, where 0.25 was allowed and predicting no change gives 0.44. That supports a large change's direction, and not its size. The other quantities are unchecked. No measured shift was compared for Pb. No measured shift was compared for V.", "limits": "There is no silicon channel, gate metal or fixed charge, and the layer was put at the interface by hand. The potentials have no explicit long-range electrostatics. PET-MAD's energies favour large dipoles more than r²SCAN's do, so it probably exaggerates differences between layers. The slab's free faces can set its gap. The melt's height is fixed by an assumed volume for each oxide, which the added thickness mostly repeats.", "note": "This is one small glass. Its step scatters from glass to glass by 0.6 to 1.2 V, depending on the layer, so only the mean of many is a prediction. A state's shares are as the DFT code divides it among the atoms, and another division would give other shares.", "zero_of_the_shifts": "The blank only adds HfO₂ to HfO₂, which should shift nothing, yet its vacuum step lies 0.26 ± 0.05 V from that of the stack with no layer, for an unknown cause. So the zero of these shifts is unsure by about that much, and those from the blank were mostly more negative than the measured ones.", "threshold_shift_of_all_cells_V": {"mean": -0.784, "standard_error": 0.07, "cells": 127, "mean_from_the_stack_with_no_layer": -0.523}, "r2SCAN": {"vacuum_step_hafnia_less_silica_eV": -1.781, "slab_gap_eV": 2.525, "highest_filled_state_shares": {"O": 0.86, "Si": 0.04, "Hf": 0.0, "Pb": 0.1, "V": 0.0}, "lowest_empty_state_shares": {"O": 0.28, "Si": 0.02, "Hf": 0.0, "Pb": 0.02, "V": 0.67}, "threshold_shift_V": 0.163, "largest_force_left_eV_per_angstrom": 0.107, "dopants": {"Pb": {"effective_coordination_number": 3.32, "oxygen_bond_angstrom": 2.315, "share_of_its_oxygens_on_Si": 0.47, "share_of_its_oxygens_on_Hf": 0.47}, "V": {"effective_coordination_number": 3.78, "oxygen_bond_angstrom": 1.704, "share_of_its_oxygens_on_Si": 0.5, "share_of_its_oxygens_on_Hf": 0.25}}, "Si_O_Si_bridges": 42, "oxygens_on_one_Si": 12, "O_O_bonds": 0}, "structure_from_the_learned_potentials": {"cell_angstrom": [10.5, 10.5, 30.0], "elements": "O O O O Si O Si O O O O O Si O O Si Si Si O Si Si O O O Si O Si O O Si O O O Si O O O O O Si Si O O Si O O O O O Si Si O O O O O O Si Si O Si O O O Si Si O O Si O O Si O O Hf Hf O O O O O O O O O Hf Hf O Hf O Hf Hf Hf Hf O O Hf O Hf O O O O O O O O Hf Hf O Hf Hf Hf O O O Hf O O O O O O Hf O Hf O O O O O O Hf Hf O O O Hf O O O O Hf Hf O O Pb O Pb Pb V Pb O O V O O O O Pb Pb O O", "tags": "1011000011011110101110010000111011011111000100010111010000001110010100101121121211222112121112222122121112122222112222212112111112122121111222121111111111111111111", "positions_angstrom": [[3.412, 8.182, 10.274], [8.443, 6.073, 7.93], [6.083, 10.401, 15.063], [5.616, 10.337, 12.347], [9.724, 2.888, 8.412], [2.887, 0.908, 8.116], [4.263, 3.494, 7.084], [10.034, 6.24, 5.921], [0.873, 9.051, 10.216], [0.928, 3.944, 12.246], [4.219, 4.968, 6.417], [9.762, 6.723, 10.294], [3.427, 1.83, 9.366], [5.652, 6.698, 9.969], [4.098, 5.705, 13.432], [7.697, 0.242, 5.942], [2.106, 2.892, 11.824], [8.454, 5.959, 6.297], [7.036, 1.583, 10.97], [4.188, 4.894, 12.027], [5.11, 9.944, 13.84], [3.634, 6.554, 8.279], [2.22, 6.694, 6.115], [2.939, 9.161, 17.178], [1.938, 1.7, 7.03], [7.77, 4.581, 5.707], [6.352, 8.117, 6.201], [4.83, 7.526, 6.057], [7.75, 5.03, 10.14], [5.926, 0.423, 10.846], [4.881, 8.329, 13.923], [3.028, 2.708, 6.328], [8.913, 8.9, 9.153], [9.073, 5.633, 9.374], [8.655, 2.882, 7.224], [9.28, 1.895, 9.618], [3.651, 0.152, 14.131], [3.569, 3.436, 12.198], [2.185, 2.264, 10.347], [8.66, 1.389, 11.034], [7.491, 9.409, 8.585], [9.236, 10.458, 5.498], [0.541, 7.594, 8.015], [2.147, 8.648, 11.16], [6.641, 9.567, 5.469], [3.904, 3.24, 8.676], [10.012, 4.357, 9.046], [6.55, 9.787, 9.867], [6.643, 8.289, 7.784], [4.049, 6.776, 9.799], [2.299, 0.262, 13.24], [2.608, 10.034, 11.855], [7.672, 0.173, 7.576], [9.147, 10.476, 11.532], [0.144, 10.117, 7.783], [0.609, 8.67, 5.614], [5.844, 3.1, 6.913], [0.024, 8.908, 8.863], [0.727, 7.261, 6.415], [7.322, 1.73, 5.389], [6.659, 5.864, 10.943], [8.29, 8.749, 17.103], [1.687, 7.655, 12.337], [1.306, 0.767, 5.858], [0.179, 10.134, 6.152], [10.493, 0.58, 15.025], [0.671, 2.4, 7.831], [7.218, 6.89, 12.077], [3.73, 6.478, 6.681], [7.495, 7.1, 5.655], [4.582, 1.064, 10.187], [7.357, 3.101, 6.296], [7.279, 5.587, 20.373], [0.661, 9.006, 18.623], [7.279, 7.143, 24.183], [8.591, 1.933, 18.866], [9.319, 4.569, 13.919], [8.427, 1.893, 24.61], [7.4, 3.655, 18.808], [8.753, 3.644, 22.797], [7.412, 1.849, 20.499], [10.036, 8.871, 20.939], [3.177, 5.389, 24.608], [0.779, 3.64, 22.605], [0.74, 8.892, 24.563], [0.847, 0.007, 20.501], [7.548, 0.041, 16.382], [8.428, 8.891, 24.611], [6.051, 3.588, 20.401], [6.028, 3.645, 22.598], [3.48, 8.883, 19.259], [0.846, 3.74, 20.493], [0.873, 7.17, 20.381], [7.279, 3.643, 24.184], [3.183, 8.896, 24.607], [5.987, 8.894, 24.552], [4.619, 8.895, 23.077], [2.126, 8.765, 20.771], [9.871, 8.893, 23.088], [3.182, 1.893, 24.606], [7.309, 8.744, 20.265], [3.498, 3.643, 22.79], [2.26, 6.952, 18.849], [10.394, 2.163, 14.652], [7.977, 1.954, 16.866], [3.503, 7.144, 22.797], [4.757, 7.154, 19.035], [4.618, 1.895, 23.077], [7.282, 0.142, 24.184], [0.738, 1.894, 24.565], [9.87, 1.894, 23.089], [2.032, 3.642, 24.187], [6.1, 0.16, 20.331], [9.649, 7.084, 19.022], [8.751, 7.146, 22.792], [5.982, 5.394, 24.555], [2.032, 7.143, 24.188], [6.029, 7.142, 22.596], [0.781, 7.146, 22.604], [4.804, 5.338, 20.979], [3.502, 0.146, 22.79], [2.049, 5.464, 20.875], [2.332, 3.612, 19.154], [2.037, 0.142, 24.189], [2.42, 0.437, 19.424], [6.06, 7.179, 20.538], [9.956, 3.568, 18.959], [8.196, 5.574, 17.182], [4.913, 1.91, 20.848], [0.734, 5.397, 24.556], [9.03, 10.427, 15.067], [8.425, 5.396, 24.607], [4.616, 5.392, 23.079], [3.439, 5.38, 19.423], [5.986, 1.896, 24.551], [4.838, 8.942, 20.96], [10.059, 5.356, 20.88], [8.796, 5.26, 19.119], [7.427, 0.137, 18.547], [8.755, 0.143, 22.798], [0.781, 0.142, 22.608], [6.03, 0.142, 22.598], [8.896, 9.041, 19.059], [9.866, 5.396, 23.083], [4.858, 10.368, 18.827], [4.901, 4.0, 18.74], [6.149, 6.575, 13.989], [1.844, 1.751, 12.915], [9.392, 8.196, 11.949], [9.053, 7.087, 15.774], [1.264, 9.263, 17.06], [6.643, 3.961, 16.767], [5.774, 4.752, 11.755], [0.67, 8.027, 16.101], [10.087, 3.311, 13.295], [0.1, 1.905, 20.999], [3.444, 5.63, 10.792], [9.82, 0.371, 19.168], [0.711, 0.384, 16.5], [3.499, 1.837, 18.15], [2.689, 7.306, 14.27], [1.006, 10.205, 14.059], [9.064, 2.546, 12.175]]}, "structure_after_r2SCAN": {"cell_angstrom": [10.5, 10.5, 30.0], "elements": "O O O O Si O Si O O O O O Si O O Si Si Si O Si Si O O O Si O Si O O Si O O O Si O O O O O Si Si O O Si O O O O O Si Si O O O O O O Si Si O Si O O O Si Si O O Si O O Si O O Hf Hf O O O O O O O O O Hf Hf O Hf O Hf Hf Hf Hf O O Hf O Hf O O O O O O O O Hf Hf O Hf Hf Hf O O O Hf O O O O O O Hf O Hf O O O O O O Hf Hf O O O Hf O O O O Hf Hf O O Pb O Pb Pb V Pb O O V O O O O Pb Pb O O", "tags": "1011000011011110101110010000111011011111000100010111010000001110010100101121121211222112121112222122121112122222112222212112111112122121111222121111111111111111111", "positions_angstrom": [[3.414, 8.183, 10.268], [8.443, 6.073, 7.93], [6.051, 10.256, 15.004], [5.593, 10.434, 12.332], [9.724, 2.888, 8.412], [2.887, 0.908, 8.116], [4.263, 3.494, 7.084], [10.034, 6.24, 5.921], [0.888, 9.122, 10.191], [0.988, 3.933, 12.265], [4.219, 4.968, 6.417], [9.826, 6.766, 10.255], [3.428, 1.832, 9.357], [5.661, 6.724, 9.971], [4.073, 5.714, 13.448], [7.697, 0.242, 5.942], [2.17, 2.886, 11.841], [8.454, 5.959, 6.297], [7.033, 1.634, 10.923], [4.215, 4.919, 12.043], [5.034, 9.942, 13.773], [3.634, 6.554, 8.279], [2.22, 6.694, 6.115], [2.813, 9.039, 17.132], [1.938, 1.7, 7.03], [7.77, 4.581, 5.707], [6.352, 8.117, 6.201], [4.83, 7.526, 6.057], [7.799, 5.131, 10.219], [5.937, 0.458, 10.823], [4.697, 8.349, 13.72], [3.028, 2.708, 6.328], [8.911, 8.91, 9.168], [9.103, 5.66, 9.373], [8.655, 2.882, 7.224], [9.298, 1.897, 9.62], [3.611, 0.164, 14.165], [3.639, 3.441, 12.188], [2.209, 2.249, 10.368], [8.653, 1.439, 11.035], [7.491, 9.409, 8.585], [9.236, 10.458, 5.498], [0.541, 7.594, 8.015], [2.141, 8.662, 11.127], [6.641, 9.567, 5.469], [3.904, 3.24, 8.676], [10.012, 4.357, 9.046], [6.565, 9.799, 9.874], [6.643, 8.289, 7.784], [4.057, 6.78, 9.794], [2.292, 0.253, 13.231], [2.63, 10.02, 11.857], [7.672, 0.173, 7.576], [9.116, 10.534, 11.575], [0.144, 10.117, 7.783], [0.609, 8.67, 5.614], [5.844, 3.1, 6.913], [0.024, 8.908, 8.863], [0.727, 7.261, 6.415], [7.322, 1.73, 5.389], [6.676, 5.953, 10.981], [8.198, 8.66, 17.008], [1.621, 7.649, 12.254], [1.306, 0.767, 5.858], [0.179, 10.134, 6.152], [10.454, 0.534, 14.952], [0.671, 2.4, 7.831], [7.176, 7.009, 12.114], [3.73, 6.478, 6.681], [7.495, 7.1, 5.655], [4.59, 1.066, 10.155], [7.357, 3.101, 6.296], [7.095, 5.502, 20.275], [0.499, 8.904, 18.513], [7.092, 7.04, 24.12], [8.446, 1.836, 18.835], [9.413, 4.595, 13.97], [8.24, 1.791, 24.548], [7.227, 3.553, 18.726], [8.566, 3.542, 22.735], [7.227, 1.754, 20.435], [9.857, 8.774, 20.862], [2.989, 5.287, 24.546], [0.592, 3.538, 22.542], [0.553, 8.79, 24.501], [0.672, -0.093, 20.441], [7.501, -0.041, 16.307], [8.241, 8.789, 24.548], [5.859, 3.49, 20.316], [5.84, 3.543, 22.536], [3.309, 8.789, 19.222], [0.665, 3.635, 20.434], [0.697, 7.06, 20.332], [7.092, 3.54, 24.122], [2.995, 8.794, 24.544], [5.799, 8.792, 24.489], [4.431, 8.793, 23.015], [1.936, 8.664, 20.721], [9.683, 8.791, 23.026], [2.994, 1.791, 24.544], [7.123, 8.641, 20.173], [3.311, 3.54, 22.727], [2.074, 6.851, 18.816], [10.388, 2.121, 14.583], [7.94, 1.878, 16.803], [3.316, 7.041, 22.735], [4.578, 7.057, 18.974], [4.431, 1.792, 23.015], [7.095, 0.039, 24.121], [0.55, 1.792, 24.503], [9.683, 1.792, 23.027], [1.845, 3.539, 24.125], [5.929, 0.066, 20.26], [9.481, 6.983, 18.961], [8.564, 7.044, 22.73], [5.795, 5.291, 24.492], [1.845, 7.04, 24.126], [5.842, 7.039, 22.534], [0.594, 7.043, 22.541], [4.622, 5.242, 20.918], [3.315, 0.043, 22.728], [1.872, 5.356, 20.83], [2.144, 3.509, 19.102], [1.849, 0.04, 24.127], [2.246, 0.334, 19.372], [5.878, 7.081, 20.475], [9.788, 3.475, 18.901], [8.13, 5.441, 17.079], [4.724, 1.815, 20.78], [0.547, 5.295, 24.493], [8.989, 10.386, 14.996], [8.237, 5.293, 24.545], [4.428, 5.29, 23.017], [3.255, 5.275, 19.373], [5.799, 1.793, 24.488], [4.653, 8.842, 20.899], [9.871, 5.248, 20.816], [8.629, 5.16, 19.049], [7.271, 0.056, 18.46], [8.568, 0.04, 22.736], [0.593, 0.04, 22.546], [5.842, 0.04, 22.535], [8.731, 8.933, 18.989], [9.679, 5.294, 23.021], [4.686, 10.282, 18.779], [4.71, 3.894, 18.69], [6.08, 6.637, 14.0], [1.925, 1.765, 12.951], [9.39, 8.241, 11.923], [8.981, 6.98, 15.687], [1.143, 9.169, 16.978], [6.623, 3.817, 16.611], [5.815, 4.834, 11.817], [0.568, 7.952, 15.972], [10.119, 3.326, 13.279], [-0.109, 1.803, 20.929], [3.475, 5.63, 10.794], [9.658, 0.257, 19.094], [0.667, 0.322, 16.424], [3.313, 1.744, 18.074], [2.571, 7.291, 14.194], [0.963, 10.176, 13.968], [9.049, 2.624, 12.16]]}, "run_times": ["melt and quench of 2 cells with the learned potential PET-MAD, 64 runs (163 atoms): 3,244 to 5,828 s each on 4 vCPUs (AMD EPYC, Intel Xeon).", "r²SCAN relaxation, 127 runs (163 atoms): 108 to 819 s each on 16 vCPUs (AMD EPYC, Intel Xeon).", "HSE06 single point, 4 runs (163 atoms): 756 to 891 s each on 16 vCPUs (AMD EPYC)."]}